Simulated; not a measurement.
{"formula": "AlCl3", "space_group": "C2/m", "property": "relaxed structure and ground state", "method": {"name": "RPBE", "program": "dft", "in_general": "The crystal is relaxed with density functional theory in a plane-wave PAW code, using RPBE, a GGA functional, with spin. DFT starts from a learned potential's guess (PET-MAD or PET-OMat) where that lies near the starting structure, and from the starting structure too where the guess goes far. A few collinear magnetic orders are tried wherever a moment survives, and the relaxation keeps the starting symmetry unless such an order lowers it. All this is at 0 K, for perfectly ordered crystals, without zero-point energy, spin–orbit coupling, a Hubbard U or long-range dispersion forces."}, "caution": "Some of these results are doubtful; see the notes after them.", "values": {"volume_Å3_per_atom": 29.4, "density_g_per_cm3": 1.88, "formation_energy_eV_per_atom": -1.468, "band_gap_eV": 5.24, "least_direct_gap_eV": 5.38, "magnetic_order": "none"}, "structure": {"cell": {"a": 6.127, "b": 10.611, "c": 7.49, "beta": 104.92}, "sites": [["Al", "4g", 0, 0.1667, 0], ["Cl", "4i", 0.1913, 0, 0.1863], ["Cl", "8j", 0.2577, 0.1836, 0.8138]], "relaxed_in": "RPBE", "starting_structure": "a measured one from the Crystallography Open Database", "before_relaxation": {"space_group": "C2/m", "cell": {"a": 5.914, "b": 10.234, "c": 6.148, "beta": 108.25}, "sites": [["Al", "4g", 0, 0.1662, 0], ["Cl", "4i", 0.2147, 0, 0.2263], ["Cl", "8j", 0.2482, 0.1787, 0.7752]]}}, "measured": ["Measured at an unlisted temperature: a = 5.914 Å, b = 10.234 Å, c = 6.148 Å and β = 108.25° (Zhurnal Neorganicheskoi Khimii 37, 266, 1992; COD 1535669). The relaxed volume is 33.1% larger. In the measured cell, the relaxed fractional coordinates put every atom within 0.25 Å of its measured place."], "notes_on_the_results": {"notes": ["Relaxed AlCl₃: space group C2/m, 8 atoms in the primitive cell, 29.40 Å³ per atom, 1.88 g/cm³", "Neighbours: Al has 6 Cl at 2.37 Å [AlCl₆ octahedron, angles 83 to 96°]. Cl1 has 2 Al at 2.37 Å (97° apart). Cl2 has 2 Al at 2.37 Å (97° apart). The shortest Al–Al distance is 3.54 Å.", "The strongest bonds, judged by their lengths, form layers, and the shortest contact between those is Cl–Cl at 4.88 Å.", "Formation energy: −1.468 eV per atom, from fcc Al (space group Fm-3m) and Cl₂ molecules.", "Magnetism: no moments survive from a start with parallel spins.", "Band gap (RPBE): 5.24 eV, indirect, from the zone-boundary point k = (0, 1, 0) to Γ. The least direct gap is 5.38 eV, at Γ. Here k is in the reciprocal axes of the conventional cell."], "on_the_method": {"caveats": ["Its layers, chains or molecules are all but unbound in this functional, so its volume probably depends on where the relaxation stopped."]}}, "run_times": {"this_calculation": ["RPBE single point (8 atoms, 60 k-points, spin-polarised): 4 s on 4 vCPUs (AMD EPYC).", "RPBE relaxation, 2 runs (8 atoms): 3 s (45 k-points, 2 steps) and 10 s (60 k-points, 12 steps) on 4 vCPUs (AMD EPYC).", "RPBE relaxation (8 atoms, 180 k-points, 2 steps): 4 s on 16 vCPUs (Intel Xeon).", "RPBE single point with band energies, 3 runs (8 atoms, 45 k-points): from 3 s (bands at 17 k-points) to 6 s (bands at 108 k-points) on 4 vCPUs (AMD EPYC), summing to 13 s.", "Together these used 3.1 vCPU-minutes."]}}